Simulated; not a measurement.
{"formula": "MnPtSbO6", "space_group": "Pc", "property": "magnetic ground state among collinear orders", "method": {"name": "r²SCAN+U (U = 1.7 eV on Mn)", "program": "dft", "known_error": "On oxides and halides with a U in our tests, it told rightly whether a magnet has a net moment or is an antiferromagnet in 158 of 184, missed measured ordered moments by 0.3 μB on average, and gave an order to 10 of 11 that really have none. Its competing phases and elements may have used one too. Put on one zero, their energies agreed within 0.13 meV per atom in nine of ten, but about one magnetic run in fifty ended in another state."}, "notes": ["The moments are spins alone, and a site's is that within a sphere whose radius is about 0.4 of its atom's shortest bond.", "A label such as O3 counts that element's sites, in the structure's order.", "The values with spin–orbit coupling rest on a further run, with no atom moved and the spins started along c. All the others leave it out.", "In our tests on oxides, the gap in r²SCAN with a U missed measured ones by 0.5 eV on average, and was about as often too wide as too narrow."], "caution": "Some of these results are doubtful; see the notes after them.", "structure": {"cell": {"a": 4.599, "b": 4.603, "c": 10.301, "beta": 114.88}, "sites": [["Mn", "2a", 0, 0.2488, 0], ["Pt", "2a", 0.3324, 0.2391, 0.3342], ["Sb", "2a", 0.665, 0.2629, 0.6681], ["O", "2a", 0.0229, 0.0729, 0.8351], ["O", "2a", 0.3105, 0.4483, 0.5018], ["O", "2a", 0.3619, 0.0401, 0.1679], ["O", "2a", 0.6364, 0.4602, 0.8319], ["O", "2a", 0.6959, 0.0611, 0.5022], ["O", "2a", 0.9728, 0.4272, 0.1634]], "relaxed_in": "r²SCAN+U (U = 1.7 eV on Mn)", "starting_structure": "a guess, made by putting other elements into another crystal's structure, and relaxing or resizing it with learned potentials"}, "values": {"magnetic_order": "ferromagnetic", "kind_of_order_is_decided_in_this_method": true, "net_moment_μB_per_formula_unit": 4.0, "magnetisation_T": 0.47, "site_moments_μB": {"Mn": 3.34, "Pt": 0.04, "O3": 0.04}, "with_spin_orbit": {"sizes_of_spin_moments_μB": {"Mn": 3.34}, "net_spin_moment_μB_per_formula_unit": 4.0}, "without_it_on_the_same_k_points": {"sizes_of_spin_moments_μB": {"Mn": 3.34}, "net_spin_moment_μB_per_formula_unit": 4.0}, "list_of_orders": [{"order": "parallel spins", "energy_meV_per_magnetic_atom": 0}, {"order": "spins opposed in none of the Mn–Mn pairs at 4.60 Å and half at 5.64 Å", "energy_meV_per_magnetic_atom": 1.5}, {"order": "spins opposed in none of the Mn–Mn pairs at 4.60 Å and all at 5.64 Å", "energy_meV_per_magnetic_atom": 2.5}, {"order": "spins opposed in 1/4 of the Mn–Mn pairs at 4.60 Å and none at 5.64 Å", "energy_meV_per_magnetic_atom": 7.5}, {"order": "spins opposed in all of the Mn–Mn pairs at 4.60 Å and half at 5.64 Å", "energy_meV_per_magnetic_atom": 8.4}]}, "ground_state": {"method": "r²SCAN+U", "program": "dft", "energy_above_hull_meV_per_atom": 16}, "notes_on_the_results": {"notes": ["By their coarse meshes of k-points, the list's energies can be several meV off.", "This is the lowest state found from 13 collinear starts. The list's distances and energies, per Mn, are from rougher runs with fewer k-points, on the structure relaxed from parallel spins. With the two compared states relaxed and with the full k-points, the best other state of short period lies 2.4 meV per Mn higher. An order that turns over less often, as with two layers up and two down, lies closer to parallel spins, at +1.5 meV per Mn with the full k-points, but isn't counted as the best other state. The list leaves out further states, from +14.7 up.", "The electrons with a U may settle in several states, and this is the lowest that a search found in this cell."]}}